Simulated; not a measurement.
{"formula": "AgMnSbCl6", "space_group": "P-31c", "property": "Bader charges", "method": {"name": "r²SCAN+U+rVV10 (U = 1.7 eV on Mn), with Bader's analysis of the density", "program": "our DFT code", "known_error": "In our tests on over 100 crystals, our DFT code's and VASP's mean charges of an element differed by 0.01 e in the median, and by about 0.3 e at most, in perchlorates, where our DFT code's match a calculation with all the electrons."}, "notes": ["A Bader charge is not an oxidation state: in a salt it's usually smaller, and in an alloy it also counts how the atoms share the space.", "Our own script averages the atoms' charges, and gives any maximum of the density on a bond between two like atoms of a non-metal or metalloid to those atoms.", "The values leave out spin–orbit coupling.", "The remaining notes are on the crystal's structure and ground state.", "In our tests on five chlorides and bromides, the gap in r²SCAN with a U was up to 1.5 eV too narrow.", "r²SCAN+U+rVV10 can choose the wrong magnetic order, or give one to a crystal that really has none."], "values": {"mean_charges_e": {"Ag": 0.67, "Mn": 1.45, "Sb": 1.69, "Cl": -0.64}, "mean_basin_volumes_Å3": {"Ag": 19.6, "Mn": 11.2, "Sb": 18.6, "Cl": 28.9}}, "structure": {"cell": {"a": 6.591, "c": 11.849}, "sites": [["Ag", "2b", 0, 0, 0], ["Mn", "2c", "1/3", "2/3", 0.25], ["Sb", "2d", "2/3", "1/3", 0.25], ["Cl", "12i", 0.0145, 0.3543, 0.1269]], "relaxed_in": "r²SCAN+U+rVV10 (U = 1.7 eV on Mn)", "starting_structure": "a calculated one from the Alexandria database"}, "ground_state": {"method": "r²SCAN+U+rVV10", "program": "our DFT code", "energy_above_hull_meV_per_atom": 36, "magnetic_order": "antiferromagnetic"}, "run_times": {"this_property": ["Our DFT code, r²SCAN+U+rVV10 single point with Bader charges (18 atoms, 144 k-points, spin-polarised): 70 s on 16 vCPUs (Intel Xeon)."]}}